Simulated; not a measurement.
{"material": "amorphous Zn₅₀Ga₃₃In₁₇ oxide", "family": "amorphous oxide semiconductors", "design": {"base": "Zn", "second": "In", "second_percent": 17, "third": "Ga", "third_percent": 33, "fourth": null, "fourth_percent": 0}, "nominal_atomic_percent": {"Ga": 14.67, "In": 7.56, "O": 55.56, "Zn": 22.22}, "method": "One cell of this glass, which learned potentials quenched from the melt and DFT then relaxed. One cell's values scatter about the glass's. Springs kept the hot anions from pairing. So fast a quench leaves more disorder than a real glass has, and the composition may really crystallise or unmix. VASP then calculated the cells in r²SCAN+rVV10 at one k-point, without spin. A cell counts as relaxed if no force is over 0.15 eV/Å. A learned potential proposes how the ions follow a strain or a field, and directions in which it slides are pinned. That can leave one cell's modulus a fifth too high. The moduli are Voigt's averages, an upper bound. Neighbours are counted within 1.32 times the cation's usual distance to its three nearest anions, and their means are over the cations. The mean bond length averages each kind of bond's median. The formation energy is from the elements' crystals and molecules, whose runs had their own cutoff and k-meshes, with no correction. The electrons' responses are plain r²SCAN's. ε∞ is from our DFT code, by perturbation theory on a 3×3×3 mesh, with the cells as VASP had relaxed them. The ions' part of κ is VASP's, with Born charges from a finite field at one k-point. The spectrum is VASP's, of independent electrons on a 3×3×3 mesh, with the empty bands raised by HSE06's shift. Tauc's line is fitted where α is 30,000 to 200,000 per cm, and no gap is given where it ends well below the cells' lowest transitions. The index is at 633 nm, from our DFT code's ε∞, with that spectrum's dispersion.", "check_against_measurements": {"summary": "Against measurements on dense films and bulk glasses of oxides and oxynitrides, this method's mean error, and its root-mean-square error in a change, were: density 1% low and 5% (45 cases); Young's modulus 18% low and 21% (29 cases); index 1% high and 3% (34 cases); dielectric constant κ 3% low and 37% (76 cases); Tauc gap 13% low and 23% (31 cases, and 1 with no value). Over amorphous materials of all sorts, they were 1% high and 2% for 50 bond lengths, and 1% high and 13% for 53 coordination numbers. No formation energy or thermal conductivity was compared. Those cases had ε∞ from VASP's finite field at one k-point, so the index and κ with our DFT code's ε∞ haven't been compared with measurements.", "properties": {"density": {"bar": "met", "least_change_taken_as_resolved": "12%"}, "Young's modulus": {"bar": "missed, with an error in a change of 21% (23% among films), against a bar of 11% and 64% for predicting no change", "least_change_taken_as_resolved": "26%"}, "refractive index": {"bar": "missed, with an error in a change of 4.1% among films, against a bar of 3.5% and 19% for predicting no change", "least_change_taken_as_resolved": "7%"}, "dielectric constant κ": {"bar": "missed, with an error in a change of 37% (45% among films), against a bar of 15% and 90% for predicting no change", "least_change_taken_as_resolved": "57%"}, "mean bond length": {"bar": "missed, with an error in a change of 2.7% among films, against a bar of 2% and 22% for predicting no change", "least_change_taken_as_resolved": "4%"}, "mean coordination number": {"bar": "missed, with an error in a change of 13% (15% among films), against a bar of 10% and 69% for predicting no change", "least_change_taken_as_resolved": "17%"}}}, "atoms_in_the_cell": {"Ga": 15, "In": 7, "O": 55, "Zn": 22}, "density_g_per_cm3": 5.708, "youngs_modulus_gpa": 102.265, "mean_coordination": 4.636, "mean_bond_length_angstrom": 1.996, "formation_energy_ev_per_atom": -1.753, "static_dielectric_constant": 12.86, "refractive_index": 2.056, "bulk_modulus_gpa": 100.046, "shear_modulus_gpa": 38.456, "electronic_dielectric_constant": 4.031, "hse06_gap_between_levels_at_gamma_ev": 2.734, "failures": [], "structure_from_the_learned_potential": {"cubic_cell_side_angstrom": 10.702, "positions_angstrom": {"Ga": [[0.491, 6.749, 2.35], [3.76, 6.929, 10.653], [0.489, 10.565, 8.874], [8.614, 8.168, 6.579], [9.49, 5.261, 7.625], [2.807, 4.28, 1.338], [5.911, 4.877, 0.349], [7.969, 2.733, 1.761], [4.427, 9.648, 0.686], [10.427, 4.91, 0.23], [3.956, 1.573, 6.002], [7.935, 3.409, 4.948], [10.473, 5.739, 4.948], [1.812, 3.86, 6.341], [3.685, 3.75, 8.989]], "In": [[0.161, 2.345, 3.903], [5.735, 1.513, 10.634], [1.7, 6.16, 8.496], [4.26, 6.734, 6.685], [7.902, 9.648, 1.318], [3.775, 9.651, 8.226], [3.163, 8.905, 3.323]], "O": [[7.609, 2.052, 6.099], [3.797, 5.709, 8.945], [1.926, 10.548, 7.755], [5.403, 8.36, 7.419], [6.619, 6.168, 9.966], [7.338, 7.849, 5.191], [3.456, 10.694, 1.997], [10.4, 0.726, 5.14], [8.391, 3.959, 8.309], [1.997, 7.229, 10.32], [4.543, 8.462, 9.882], [4.869, 0.203, 6.846], [4.602, 2.809, 7.393], [4.239, 7.133, 4.446], [1.14, 5.123, 1.459], [5.218, 9.622, 4.054], [7.34, 4.5, 1.439], [7.963, 9.855, 6.921], [6.064, 2.287, 1.909], [10.594, 8.871, 9.289], [2.496, 7.751, 7.201], [1.17, 8.48, 2.103], [3.31, 4.903, 5.871], [8.792, 4.957, 5.696], [0.989, 0.239, 10.614], [6.011, 10.442, 1.205], [9.295, 9.626, 2.81], [4.169, 8.041, 1.668], [10.061, 7.849, 5.503], [8.535, 6.913, 7.908], [7.124, 1.279, 9.101], [0.633, 4.018, 4.869], [0.836, 1.215, 2.389], [8.442, 1.095, 0.923], [7.829, 8.877, 10.03], [9.617, 6.246, 3.323], [9.768, 6.62, 0.784], [4.053, 0.335, 10.026], [0.446, 5.614, 6.761], [5.955, 5.5, 6.872], [1.371, 6.6, 4.102], [1.987, 3.883, 8.181], [9.736, 0.891, 8.371], [2.928, 3.008, 0.031], [5.487, 3.533, 9.807], [9.673, 3.237, 0.362], [10.512, 5.569, 9.24], [4.267, 5.448, 0.97], [4.922, 1.904, 4.503], [3.308, 3.989, 3.05], [2.221, 2.062, 5.781], [6.379, 4.337, 4.435], [8.829, 2.884, 3.414], [7.281, 7.764, 2.298], [1.761, 9.626, 4.649]], "Zn": [[5.108, 3.384, 3.214], [6.336, 7.878, 9.129], [5.668, 7.818, 3.259], [1.292, 8.006, 5.691], [9.0, 0.763, 6.384], [0.381, 10.112, 3.227], [5.072, 4.014, 5.916], [6.261, 1.683, 7.441], [5.174, 0.586, 3.033], [10.359, 1.331, 0.864], [9.304, 7.466, 9.705], [1.361, 0.309, 5.992], [8.85, 2.43, 9.341], [8.183, 10.333, 8.854], [7.082, 5.99, 5.362], [2.558, 1.154, 0.653], [5.993, 9.459, 5.852], [6.756, 4.912, 8.495], [8.788, 8.094, 3.801], [3.046, 5.61, 4.043], [0.985, 8.776, 0.211], [8.193, 6.145, 1.856]]}}, "structure_relaxed_by_dft": {"cubic_cell_side_angstrom": 10.663, "positions_angstrom": {"Ga": [[0.492, 6.75, 2.332], [3.762, 6.888, 10.644], [0.488, 10.508, 8.809], [8.571, 8.148, 6.557], [9.44, 5.238, 7.596], [2.786, 4.244, 1.345], [5.9, 4.844, 0.364], [7.967, 2.705, 1.751], [4.408, 9.599, 0.687], [10.373, 4.89, 0.241], [3.896, 1.563, 5.994], [7.931, 3.414, 4.906], [10.436, 5.766, 4.937], [1.771, 3.886, 6.34], [3.659, 3.712, 8.952]], "In": [[0.248, 2.363, 3.87], [5.693, 1.494, 10.589], [1.684, 6.168, 8.498], [4.252, 6.691, 6.68], [7.877, 9.601, 1.294], [3.769, 9.595, 8.195], [3.151, 8.869, 3.323]], "O": [[7.569, 2.063, 6.061], [3.783, 5.677, 8.928], [1.95, 10.547, 7.72], [5.408, 8.314, 7.387], [6.619, 6.127, 9.939], [7.311, 7.828, 5.15], [3.458, 10.652, 2.016], [10.361, 0.727, 5.061], [8.358, 3.921, 8.274], [1.985, 7.179, 10.337], [4.54, 8.406, 9.844], [4.831, 0.19, 6.813], [4.548, 2.787, 7.383], [4.233, 7.104, 4.449], [1.12, 5.083, 1.481], [5.198, 9.606, 4.039], [7.326, 4.469, 1.455], [7.906, 9.843, 6.866], [6.04, 2.259, 1.911], [10.618, 8.772, 9.159], [2.513, 7.753, 7.217], [1.165, 8.487, 2.102], [3.298, 4.889, 5.866], [8.763, 4.963, 5.683], [0.966, 0.192, 10.569], [5.997, 10.394, 1.178], [9.242, 9.639, 2.805], [4.147, 7.987, 1.677], [10.04, 7.854, 5.496], [8.47, 6.885, 7.878], [7.078, 1.268, 9.057], [0.617, 4.046, 4.848], [0.883, 1.227, 2.341], [8.404, 1.064, 0.883], [7.83, 8.844, 9.974], [9.573, 6.256, 3.317], [9.743, 6.622, 0.795], [4.016, 0.314, 9.983], [0.461, 5.631, 6.751], [5.928, 5.439, 6.833], [1.38, 6.615, 4.087], [1.943, 3.871, 8.183], [9.701, 0.886, 8.307], [2.927, 2.965, 0.041], [5.478, 3.507, 9.776], [9.627, 3.209, 0.37], [10.45, 5.559, 9.214], [4.259, 5.4, 1.006], [4.917, 1.951, 4.532], [3.269, 3.938, 3.066], [2.168, 2.083, 5.726], [6.38, 4.35, 4.368], [8.85, 2.858, 3.392], [7.248, 7.743, 2.269], [1.776, 9.608, 4.651]], "Zn": [[5.094, 3.395, 3.181], [6.339, 7.826, 9.082], [5.663, 7.786, 3.27], [1.311, 7.999, 5.708], [8.964, 0.777, 6.322], [0.375, 10.088, 3.234], [5.054, 3.959, 5.851], [6.223, 1.669, 7.392], [5.191, 0.61, 3.032], [10.314, 1.301, 0.854], [9.283, 7.431, 9.66], [1.326, 0.317, 5.978], [8.803, 2.401, 9.312], [8.131, 10.305, 8.797], [7.036, 5.976, 5.328], [2.511, 1.134, 0.711], [5.983, 9.44, 5.827], [6.7, 4.841, 8.462], [8.758, 8.093, 3.782], [3.024, 5.582, 4.034], [0.986, 8.757, 0.199], [8.16, 6.12, 1.864]]}}, "run_times": ["r²SCAN response to a field in our DFT code, 3 runs (99 atoms): 27 to 31 s each on one H100."]}